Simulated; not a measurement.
{"formula": "CaMg(CO3)2", "space_group": "R-3", "property": "point defect", "of": {"defect": "La on Ca's site"}, "method": {"name": "r²SCAN supercell at one k-point, searched from several starting structures in PBEsol, corrected for its size, and set against HSE06's band edges", "program": "VASP 6.6.1, with our DFT code for the band edges and the permittivity, and pydefect 0.10.1 for the correction", "known_error": "Twenty donors' levels were 0.15 eV from measured ones on average, but the seven deeper than 0.1 eV were 0.4 off and the worst 1.4; formation energies were 0.5 eV off for Schottky and Frenkel pairs, nearly all in halides, and a like calculation of neutral oxygen vacancies was 0.8 eV off."}, "notes": ["Charges from +1 to −1 were calculated, in a supercell of 80 atoms whose images lie 9.6 Å apart. There, at one mean-value k-point, away from Γ, VASP relaxed eight defect structures with PBEsol, and then, with r²SCAN, the best at each charge that the defect held. A relaxation stops, often at its first step in the second functional, once it is predicted to gain under 4 meV more in the first or 8 meV in the second, and that gain is counted. One that runs out of steps may have up to 50 meV left. The size correction (after Kumagai and Oba) uses a static permittivity of 6.4 to 8.0 by axis.", "Where La has a partly filled d or f shell, its levels are less sure, since r²SCAN misplaces such a shell.", "The remaining notes are on the crystal's structure and ground state.", "The gap in r²SCAN is typically 20 to 30% too narrow, by our tests."], "caution": "Some of these results are doubtful; see the notes after them.", "structure": {"cell": {"a": 4.81, "c": 15.937}, "sites": [["Ca", "3a", 0, 0, 0], ["Mg", "3b", 0, 0, 0.5], ["C", "6c", 0, 0, 0.2427], ["O", "18f", 0.0342, 0.2826, 0.2437]], "relaxed_in": "r²SCAN", "starting_structure": "a measured one from the Crystallography Open Database"}, "values": {"host_band_gap_eV": 7.21, "stable_charges": [1, 0, -1], "transition_levels": [{"charges": "+1/0", "above_valence_band_eV": 5.57, "below_conduction_band_eV": 1.64}, {"charges": "0/-1", "above_valence_band_eV": 5.61, "below_conduction_band_eV": 1.6}], "formation_energy_with_fermi_level_at_valence_band_top_eV": {"+1": -2.9, "0": 2.66, "-1": 8.27}, "formation_energy_with_fermi_level_in_mid_gap_eV": 0.7, "growth_for_these_energies": {"favours_the_defect": "most", "chemical_potentials_from_elements_at_0_K_eV": {"La": -5.97, "Ca": -4.76}, "in_equilibrium_with": ["elemental C", "solid MgCO₃ from the Materials Project", "solid La₂(CO₃)₃ from our own calculations", "solid La₂O₂(CO₃) from the Materials Project"]}, "unpaired_electrons": {"+1": 0, "0": 1, "-1": 0}, "capture_of_a_carrier": {"charge_before": 0, "captures": "hole", "zero_phonon_line_eV": 5.57, "relaxation_energy_eV": 2.2, "mean_phonon_energy_meV": 98, "huang_rhys_factor": null, "classical_barrier_to_nonradiative_capture_eV": 1.29, "emission_peak_if_radiative_eV": 3.37, "emission_width_at_300_K_eV": 1.12}}, "ground_state": {"method": "r²SCAN", "program": "our DFT code", "energy_above_hull_meV_per_atom": 0, "magnetic_order": "none"}, "notes_on_the_results": {"notes": ["Aligned by the mean electrostatic potential, HSE06's valence-band top lies 0.92 eV below r²SCAN's, and its conduction-band bottom 0.47 eV above r²SCAN's, whose gap is 5.83 eV with the supercell's settings. Unless it is said below, a deep level stays put while those edges move, so its depth changes by that edge's shift.", "At a charge of +1, it has 6 O at 2.45 Å, where Ca had 6 O at 2.38 Å. At a charge of 0, with one unpaired electron and 43% of the atoms' spin on one C, it has 7 O at 2.34 to 2.82 Å and 1 C at 2.67 Å, where Ca had 6 O at 2.38 Å, and lies 0.4 Å off the site. At a charge of −1, it has 7 O at 2.34 to 2.77 Å and 1 C at 2.39 Å, where Ca had 6 O at 2.38 Å, and lies 0.5 Å off the site.", "At a charge of 0 the defect can capture a hole from the valence-band top, which frees 5.57 eV. The atoms then move, by 4.8 amu^½ Å in mass-weighted distance, and give 2.20 eV to phonons, so the emission peaks at 3.37 eV. Of that relaxation, 0.43 eV is the correction for the cell's size, mostly for the ions' polarisation beyond it. The motion and its forces are only those within the cell. By the forces that set off that motion, the phonons' mean energy is 98 meV, and so the Huang–Rhys factor is 22. That makes the band 1.09 eV wide at half its height in the cold, and 1.12 eV at 300 K. The two states' parabolas cross 1.3 eV up, which is the classical barrier to capture without light. Any error in HSE06's gap passes into these energies. Stiff modes rule the phonons' mean energy, and far softer ones the atoms' motion, so that Huang–Rhys factor can't be trusted. The hole is taken from its band's edge, though by this method it first traps itself in this crystal, by 1.05 eV, which would lower the zero-phonon line by as much. In our tests in GaN, this method's emission peaks were 0.15 to 0.9 eV too low.", "O₂ is taken as no richer than at 1000 K and 1 bar, and all else is at 0 K. With the Fermi level less than 2.90 eV above the valence-band top its energy is below zero, so it would form until it had pushed the Fermi level back.", "By this method, the last electron at a charge of −1 is bound hardly more deeply, if at all, than one that traps itself in the perfect crystal, which gains 1.54 eV with its self-interaction avoided. So it may belong or pass to the host, and that charge may not be stable. The charge 0 is stable by only 0.02 eV, which is within this method's error, so it may not be stable at all. Only the nearest neighbours are listed, so longer bonds may be left out. HSE06 often makes so wide a gap too narrow, by a few tenths of an eV or, in the widest, by over 2 eV, so levels may lie further from one edge or both than is given, and one just inside the true gap may be missed. The edges' error also passes into the formation energies of charged states, and of those with a shallow or localised carrier."]}, "run_times": {"this_property": ["Our DFT code, r²SCAN single point (10 atoms, 98 k-points): 5 s on 4 vCPUs (AMD EPYC).", "Our DFT code, HSE06 single point with band energies (10 atoms, 4×4×4 k-mesh, bands at 3 k-points): 19 s on 16 vCPUs (AMD EPYC).", "Our DFT code, r²SCAN single point with band energies (10 atoms, 196 k-points, bands at 4 k-points): 6 s on 4 vCPUs (AMD EPYC).", "Our DFT code, r²SCAN DFPT Γ-point phonons, permittivity and Born charges with their ground state (10 atoms, 98 k-points, further k-points of its own for the field's response): 12 s on 16 vCPUs (AMD EPYC).", "pydefect, finite-size charge corrections, 9 runs: 2 to 3 s each on 4 vCPUs, summing to 19 s.", "Its runs, timed or not, include those on the perfect crystal, and any on an element, but not those behind its hull of competing phases."]}}